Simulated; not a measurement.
{"formula": "Cs4RbCd3F12", "space_group": "Im-3m", "property": "orbital make-up of the electronic states", "method": {"name": "r²SCAN, with Löwdin's projections of the states", "program": "our DFT code", "known_error": "In our tests on 61 crystals, our DFT code and VASP agreed within 0.05 eV on a centre and 1 point on a share nine times in ten, but another choice of orbitals often changes a share by 10 to 60% of itself, and typically moves a centre by 0.1 eV, or by 0.3 for an early metal's d and 0.7 for a metal's p."}, "notes": ["Our DFT code projects the states on free atoms' orbitals, made orthogonal by Löwdin's method, and our own script averages over energy, so counts and shares are approximate.", "A shell's centre is the mean energy of the middle 80% of its filled states, over all its element's atoms, and its marks are the means around their 10% and 90% points. Its count includes its share of the bonds, so a formally empty shell has one too.", "What a shell has below the lowest energy that is counted, as in the 2s bands of N, O and F, is left out, so its count can be short.", "In our tests against measurement (in arXiv:1505.05245 and arXiv:2007.11150), r²SCAN put the d states of Zn and Cd 1.6 to 3.2 eV too high.", "Energies are from the Fermi level, and states are counted down to −12 eV, or −17 for Cs 5p, Rb 4p and Cd 4d. A shell may have gaps between its marks, so its centre is a mean and needn't be a level. Weight in a distant band can pull a mark far out, and the centre too.", "Densities of states are of both spins, and are converged to about 5%, except beside narrow peaks and in dips. Those at the Fermi level are averaged over about 0.1 eV, so beside a steep edge they take in its tail.", "The empty d shells of Cs and Rb aren't projected on, though those of Ca, Sr and Ba are. So the other atoms' figures take in part of that weight, and can read up to about a fifth higher than they would beside one of those three.", "The rest of the states lies in shells that aren't named, such as most elements' outer s, or in no orbital, as between the atoms. Most metals' empty p shells aren't projected on, so their neighbours' counts and shares take in part of that weight.", "These states are calculated without spin–orbit coupling, which would split Cs 5p and Rb 4p.", "The remaining notes are on the crystal's structure and ground state.", "Without a U, r²SCAN can turn an insulating oxide or halide with moments into a metal.", "r²SCAN can give a metal moments that are too large, or that the real one lacks, and can choose the wrong order."], "caution": "The crystal's structure or ground state is in some doubt; see the notes after the results.", "structure": {"cell": {"a": 9.209}, "sites": [["Cs", "8c", 0.25, 0.25, 0.25], ["Rb", "2a", 0, 0, 0], ["Cd", "6b", 0, 0.5, 0.5], ["F", "12d", 0.25, 0, 0.5], ["F", "12e", 0.2762, 0, 0]], "relaxed_in": "r²SCAN", "starting_structure": "a calculated one from the Alexandria database"}, "values": {"filled_shells": {"Cs 5p": {"electrons_per_atom": 6.0, "centre_eV": -5.24, "lower_mark_eV": -5.7, "upper_mark_eV": -4.6}, "Rb 4p": {"electrons_per_atom": 5.9, "centre_eV": -7.25, "lower_mark_eV": -7.5, "upper_mark_eV": -4.9}, "Cd 4d": {"electrons_per_atom": 9.9, "centre_eV": -5.42, "lower_mark_eV": -5.9, "upper_mark_eV": -3.2}, "F 2p": {"electrons_per_atom": 5.8, "centre_eV": -1.59, "lower_mark_eV": -3.7, "upper_mark_eV": -0.9}}, "states_at_the_fermi_level_per_eV_per_atom": 0.23, "mean_states_per_eV_per_atom_in_ranges_from_the_fermi_level": {"−1.5 to 0 eV": 1.44, "−0.3 to 0 eV": 0.4, "0 to 0.3 eV": 0.17, "0 to 1.5 eV": 0.034}, "shares_at_the_fermi_level_percent": {"F 2p": 77, "Cd 4d": 21, "the rest": 2}, "states_at_the_fermi_level_per_eV_per_atom_of_its_element": {"Cd 4d": 0.33, "F 2p": 0.3}}, "ground_state": {"method": "r²SCAN", "program": "our DFT code", "energy_above_hull_meV_per_atom": 19, "magnetic_order": "ferromagnetic", "kind_of_order_is_decided_in_this_method": false}, "notes_on_the_results": {"notes": ["Within 1.5 eV of the Fermi level the density of states, per eV and atom and averaged over about 0.1 eV, is highest (4.44) at −1.30 eV. It stays above half of that from −1.53 to −1.02 eV, which reaches beyond those 1.5 eV. Within 1.5 eV of the Fermi level it is lowest (0.000) at the upper end of that range.", "The remaining notes are on the crystal's structure and ground state.", "The ground state's Fermi level lies about 0.2 eV below a gap of about 4.9 eV, with 1 hole between them for every 20 atoms. A functional without exact exchange, or a high symmetry, can spread out a carrier that the real crystal traps."]}, "run_times": {"this_property": ["Our DFT code, r²SCAN single point with density of states (20 atoms, 6×6×6 k-mesh, 10×10×10 k-mesh for the density of states, spin-polarised): 44 s on 16 vCPUs (Intel Xeon)."]}}